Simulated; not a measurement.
{"material": "amorphous As₄₄Ge₂₂Se₃₄", "nominal_atomic_percent": {"As": 44.0, "Ge": 22.0, "Se": 34.0}, "how_its_cells_were_made": "A learned potential (a NEP) cooled 6 melts of about 100 atoms (starting temperature 1200 K) at 0.7 K/ps, under 0.3 GPa, and another, PET-MAD, annealed them. VASP, in r²SCAN+rVV10 without spin, then relaxed each glass's atoms and volume at 0 K. The melts were cooled under a load, which was chosen to bring six trial glasses near their measured densities. So fast a quench leaves more disorder than a real glass has, and the composition may really crystallise or unmix.", "cell": "Number 5 of 6. One cell's values scatter about the glass's.", "atoms_in_the_cell": {"As": 44, "Ge": 22, "Se": 34}, "structure": {"method": "A learned potential's quench, last relaxed in r²SCAN+rVV10 by our DFT code.", "cubic_cell_side_angstrom": 13.897, "positions_angstrom": {"As": [[11.16, 11.72, 9.56], [2.54, 10.19, 13.78], [6.57, 5.54, 8.37], [3.83, 3.95, 8.82], [6.71, 1.96, 10.54], [13.64, 0.08, 9.22], [9.57, 12.87, 6.37], [9.3, 4.82, 5.75], [4.16, 8.38, 2.57], [13.13, 11.86, 8.06], [8.66, 2.57, 6.67], [0.85, 13.36, 11.34], [0.88, 9.69, 12.01], [4.02, 8.18, 0.02], [9.74, 11.07, 2.96], [7.69, 2.82, 12.68], [6.41, 5.97, 10.88], [13.24, 11.64, 12.36], [3.96, 11.6, 12.23], [9.71, 10.41, 6.24], [2.1, 1.22, 5.84], [10.54, 9.63, 8.45], [4.48, 10.29, 5.02], [10.78, 0.18, 12.82], [12.73, 1.53, 6.35], [9.09, 13.52, 2.86], [5.92, 11.86, 3.81], [7.64, 11.5, 11.52], [5.14, 3.82, 10.95], [5.99, 8.63, 6.02], [13.83, 9.76, 5.35], [10.6, 6.24, 8.83], [10.48, 10.98, 0.62], [7.67, 8.13, 4.24], [8.44, 5.13, 12.08], [10.94, 2.61, 7.71], [2.04, 2.63, 9.96], [10.15, 2.52, 12.85], [2.14, 11.37, 10.51], [11.54, 4.87, 6.97], [8.59, 6.61, 7.39], [3.47, 3.24, 12.82], [4.37, 12.04, 1.9], [2.12, 7.31, 3.38]], "Ge": [[1.65, 8.54, 6.75], [4.82, 3.2, 3.93], [9.54, 4.43, 10.03], [2.07, 12.56, 2.98], [11.99, 13.08, 6.24], [12.2, 7.27, 2.82], [7.73, 3.44, 8.79], [12.3, 4.14, 0.85], [7.46, 10.15, 2.84], [11.28, 7.45, 13.84], [8.71, 9.97, 13.22], [5.96, 6.74, 3.07], [11.45, 0.32, 2.96], [4.15, 11.64, 7.16], [4.17, 4.81, 0.73], [9.24, 13.05, 0.45], [3.15, 6.81, 5.69], [1.9, 0.83, 8.3], [7.48, 10.17, 7.25], [1.11, 5.69, 8.29], [4.33, 0.58, 1.6], [12.5, 0.46, 0.68]], "Se": [[13.03, 8.67, 1.06], [9.99, 8.31, 12.03], [4.26, 1.04, 13.07], [2.17, 12.73, 5.61], [3.27, 9.64, 8.25], [12.23, 5.52, 12.82], [7.07, 12.98, 13.38], [0.07, 3.95, 9.53], [1.59, 4.87, 6.15], [6.09, 5.0, 4.81], [4.46, 1.8, 5.86], [8.3, 9.19, 9.33], [0.09, 12.46, 0.64], [2.5, 6.33, 13.75], [3.76, 13.46, 9.02], [9.58, 13.31, 8.7], [6.92, 9.24, 0.71], [11.02, 2.56, 10.14], [6.4, 5.59, 0.99], [10.15, 3.19, 1.3], [12.75, 12.55, 4.05], [0.0, 7.76, 8.38], [6.44, 12.17, 7.85], [3.07, 4.35, 2.81], [11.79, 2.31, 4.3], [1.15, 9.59, 3.35], [2.24, 1.09, 2.52], [9.99, 7.04, 1.92], [13.23, 5.11, 2.79], [6.12, 1.97, 2.37], [13.74, 2.42, 0.09], [5.62, 10.17, 11.22], [12.41, 7.73, 5.15], [3.13, 6.14, 9.46]]}}, "density": {"method": "The volume that VASP's r²SCAN+rVV10 gave after the learned potential's quench.", "known_error": "It was about 4% under the measured density in 32 chalcogenide glasses and films.", "g_per_cm3": 4.69}, "thermal_conductivity": {"method": "Calculated by the harmonic theory of Allen and Feldman, in r²SCAN+rVV10 without spin, by our plane-wave PAW DFT code. That relaxed the cell's atoms again at its volume, to 0.003 eV/Å, and found its force constants by perturbation theory, at 300 eV and Γ. They were interpolated to 4×4×4 wavevectors. The long-ranged forces of the Born charges are left out in this cell, where the filled and empty levels at that k-point, which may be a defect's, lie within 0.5 eV, and the levels there are smeared by 0.05 eV. A mode's diffusivity sums its couplings to the others by the heat flux, and we gave that sum's delta function a Gaussian's standard deviation of 0.45 meV, which is four spacings of the lower half of the modes. The modes have Bose–Einstein statistics, and the structure is frozen at every temperature. Anharmonicity, the long free paths of sound waves, any electrons' heat and a film's interfaces are left out.", "known_error": "It usually reads low, and it failed its check on changes. For about 35 chalcogenide glasses and films at room temperature, it gave a median of about 0.75 of the measured value, and 0.6 to 1.15 for eight in ten. Most bulk selenides read about 0.7, as did Ge₂Sb₂Te₅, the best-measured film, while one laboratory's films and two Te-rich glasses mostly read high. It followed the changes among bulk Ge–Ga–Se glasses, but among like tellurides it did worse than assuming none. Other temperatures are unchecked, and many such glasses soften or crystallise below 600 K.", "at_300_k_w_per_m_k": 0.156, "along_x_y_and_z_at_300_k_w_per_m_k": [0.145, 0.173, 0.151], "by_temperature_w_per_m_k": {"100 K": 0.138, "150 K": 0.148, "200 K": 0.153, "250 K": 0.155, "300 K": 0.156, "400 K": 0.158, "500 K": 0.158, "600 K": 0.159}}, "run_times": ["r²SCAN+rVV10 relaxation, perturbation theory and Allen–Feldman sums in our DFT code (100 atoms): 797 s on 16 vCPUs (AMD EPYC)."]}